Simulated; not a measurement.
{"reaction": "[Hf(OH)₆]²⁻ + H₄SiO₄ ⇌ [Hf(H₃SiO₄)(OH)₅]²⁻ + H₂O", "what": "Exchange of hydroxide, oxide or water for H₄SiO₄, to give Hf(IV) with 1 × silicate, at a net charge of −2", "ligand": {"name": "silicate", "as_a_neutral_molecule": "H₄SiO₄", "SMILES_without_its_movable_protons,_and_with_its_donors_numbered": "[O-:1][Si]([O-:2])([O-:3])[O-:4]"}, "about": "An equilibrium in water at 25 °C and infinite dilution, of the sort that decides what wet etches, cleans and polishes dissolve and keep in solution. A complex here has one central atom, and is given in its lowest form found, with whatever number of bound waters that has. Ions and ligands are crossed to fill series, so many of these species would really precipitate, polymerise or react further, or form too slowly to be seen, and none of that is considered.", "series": ["Exchange of hydroxide, oxide or water for H₄SiO₄, to give M(IV) with 1 × silicate, at a net charge of −2", "Exchange of hydroxide, oxide or water for L, with a charge of 0, to give Hf(IV) with 1 × L, at a net charge of −2", "Exchange of hydroxide, oxide or water for H₄SiO₄, to give Hf(IV) with n × silicate, at a net charge of −2", "Exchange of hydroxide, oxide or water for H₄SiO₄, to give Hf(IV) with 1 × silicate, at a net charge of q"], "method": {"solvent": "There are two models of the water, both inside a continuum. The fuller one gives each solute 12 explicit outer waters, beyond any that are bound to its centre. The other has no outer waters. The continuum has no hydrogen bonds, and hydrates small or highly charged ions too weakly, so without outer waters a reaction that neutralises charge is often too favourable by many powers of ten.", "structures": "The learned potential OrbMol-v2, with a cheap continuum and corrections from DFT, searched the number of bound waters, the donors, the protons' places, the shape and the conformation. The lowest forms were then relaxed in B3LYP-D4 by PySCF, in C-PCM water with SMD's radii, with def2-SVP on H to F, def2-TZVP on heavier atoms (less the main groups' f functions), and diffuse functions on N, chalcogens and halogens. They were ranked by their free energy in ωB97M-V, the main method, less 8 kJ/mol for each bound water, which is our estimate of its gain from outer waters. The lowest was given outer waters, as were any close second and any likely form with one or two more bound waters, which may last only among outer ones. The lowest of those was then taken, by that method and the potential's vibrations, or by DFT's own where those were in doubt. It's used in every method. The model with no outer waters uses the form from which that cluster was begun, which needn't be its own lowest. Except under its clusters, a species is described below as it is with no outer waters.", "outer_waters": "The learned potential searched about 250 arrangements of the outer waters on that form, and B3LYP-D4 relaxed the whole of the likeliest cluster in which the solute keeps its protons and ligands. Its vibrations are from one-sided differences of DFT's forces, less the potential's estimate of their anharmonic error. A solute X has the chemical potential of X(H₂O)₁₂, less that of (H₂O)₁₂ at a twelfth of the liquid's concentration. One minimum so stands for the liquid's many arrangements. Bound waters may come off as it relaxes, which leaves more than 12 outer ones, and those further ones are subtracted at water's own chemical potential. The solute's conformation isn't searched again among the waters, so it may keep an inner hydrogen bond that they would really open. A free ligand, or an ion with only water's ligands, usually has the mean of two or three independent searches. Any CCSD(T) value with outer waters is ωB97M-V's, plus what CCSD(T) changes in the reaction without them, in which each proton is for this counted as H₃O⁺ less H₂O. There is none if a species has another form among the waters.", "free_energies": "All methods share the terms for nuclear motion: a rigid rotor with B3LYP-D4's unscaled harmonic vibrations, from differences of its forces, with Grimme's free-rotor entropy for modes under about 100 cm⁻¹. Small imaginary wavenumbers, which waters' nearly free turns often give, count as real. The terms include the spin's multiplicity and the symmetry number, which for a complex and its clusters is that of its donors on the nearest ideal polyhedron, halved if it's chiral and its ligand isn't. A linear complex has the whole molecule's, if that is larger. Other forms, conformers and orbital degeneracy aren't counted. Solutes are at 1 mol/L, and water is the pure liquid.", "stand_ins": "So it searched again, with a closed-shell element standing in for the centre, for the forms and outer waters of [Hf(OH)₆]²⁻, and for the forms and outer waters of [Hf(H₃SiO₄)(OH)₅]²⁻. DFT relaxed both results with the real element, and the second was taken if it was clearly lower or a new form.", "energies": "Final energies are single points by PySCF, in the def2-TZVPD basis with density fitting, in SMD's continuum of water at 25 °C, with SMD18's radii for Br and I and at least 2 Å for each metal. Elements past Kr have def2's scalar-relativistic core potentials, and there is no other relativity, no spin–orbit coupling and no counterpoise correction. The second continuum is C-PCM, with 1.2 times the van der Waals radii (1.32 Å for H, and at least 2.4 Å for metals) and no surface tensions. The values in a vacuum are on the same structures. There most ions with two or more negative charges don't bind their last electrons, which only the basis holds in. CCSD(T) is a composite estimate of its basis limit in a vacuum, with ωB97M-V's solvation energy added: Hartree–Fock in quadruple zeta, MP2's correlation extrapolated from triple and quadruple zeta (both by PySCF), and Psi4's DLPNO-CCSD(T) less its local MP2 in triple zeta, with its normal cut-offs, but for a tight one on pairs and looser ones on triples. The bases are jun-cc-pV(n+d)Z for H, B to F and Al to Cl, cc-pwCVnZ for the d block, and aug-cc-pwCVnZ less its highest diffuse shell for the heavier p block, with core potentials from Cu on. The d block's outer cores and the heavier p block's d shells are correlated, and other cores are frozen. On 14 small reactions of ours, the local approximation was 0.014 eV (0.6% of their mean size) from canonical CCSD(T) on average, and at most 0.04 eV (3%), and bound every complex a little too weakly.", "water": "With outer waters, a water molecule's chemical potential is the step from (H₂O)₁₂ to (H₂O)₁₃, by the means of about 16 searches of each. Without them, it's that of one molecule in the continuum, at 55.34 mol/L.", "properties": "Charges, spins and Wiberg's bond orders are of ωB97M-V's orbitals in SMD, in intrinsic atomic orbitals that are built on the free atoms' Hartree–Fock orbitals. The frontier levels are that calculation's too, where the lowest empty one is often a diffuse state, and the dipole is about the centre of mass.", "tests": "Of 464 species that were searched again with twice the starts, 13 came out over 14 kJ/mol lower with outer waters, which is 2.5 powers of ten in a constant, and 13 as much higher. The largest fall was 25 kJ/mol. Of 925 searches of outer waters on ions that had several, 1 ended over 25 kJ/mol above their middle one, or the lower of two. Such a stray is left out, but wouldn't be noticed in a complex with a ligand, which nearly always has only one. In 189 reactions with no outer waters, ωB97M-V/def2-QZVPPD was 2.9 kJ/mol from the main method on average (4.2% of their free energies' mean size). In 189 reactions with no outer waters, ωB97M-V by Psi4 was 0.9 kJ/mol from the main method on average (1.3% of their free energies' mean size).", "runs": "The runs below include those on rival forms, whose warnings needn't apply to the forms that are used."}, "doubts": ["Some of these results are doubtful; see the notes after them."], "results": [{"model": "with 12 outer waters", "equation": "[Hf(OH)₆]²⁻ + H₄SiO₄ ⇌ [Hf(H₃SiO₄)(OH)₅]²⁻ + H₂O", "known_error": "We found too few measured constants of this sort to check it. As a rough guide, this is the check of our binding constants. Against 553 binding constants that were measured, or follow from measured constants, ωB97M-V's values with 12 outer waters were 2.5 powers of ten off on average (50% of their mean size), with a mean error of +1.8.", "scatter": "Independent searches of one solute's outer waters scatter by about 6 kJ/mol, which here is a standard deviation of about 1.3 in the value.", "log₁₀ K of exchange": {"ωB97M-V": 5.2, "PBE0-D3(BJ)": 5.4, "r²SCAN-D4": 4.3, "CCSD(T)": 5.2}, "agreement": "The 4 methods agree in sign, and span 1.1, or 21% of ωB97M-V's value. They share the structures and the model of the water, whose errors aren't in that spread."}, {"model": "with no outer waters", "equation": "[Hf(OH)₆]²⁻ + H₄SiO₄ ⇌ [Hf(H₃SiO₄)(OH)₅]²⁻ + H₂O", "known_error": "We found too few measured constants of this sort to check it. As a rough guide, this is the check of our binding constants. Against 553 binding constants that were measured, or follow from measured constants, ωB97M-V's values with no outer waters were 9.3 powers of ten off on average (185% of their mean size), with a mean error of +9.3.", "log₁₀ K of exchange": {"ωB97M-V": 8.5, "PBE0-D3(BJ)": 9.1, "r²SCAN-D4": 9.2, "LC-ωPBE-D3(BJ)": 8.7, "CCSD(T)": 8.6}, "agreement": "The 5 methods agree in sign, and span 0.7, or 8% of ωB97M-V's value. They share the structures and the model of the water, whose errors aren't in that spread.", "in_another_continuum": {"ωB97M-V in C-PCM": 11.4}}], "free_energy's_parts_kJ_per_mol": {"ωB97M-V energy in a vacuum": -197.9, "ωB97M-V SMD solvation": 121.9, "B3LYP-D4 nuclear motion, with spin and symmetry": 27.2, "total with no outer waters": -48.7, "ωB97M-V change to the model with outer waters": 19.3, "total with 12 outer waters": -29.4}, "species": [{"species": "[Hf(OH)₆]²⁻", "spin": "singlet", "coordination_number": 6, "shape": "octahedral", "bonds_to_the_centre": [{"donor": "OH", "B3LYP-D4_lengths_Å": [2.108, 2.112, 2.114, 2.118, 2.126, 2.126], "ωB97M-V_bond_orders": [0.65, 0.64, 0.63, 0.62, 0.61, 0.61]}], "ωB97M-V_charges_e": {"Hf": 1.63, "OH, on average": -0.6}, "most_positive_proton": {"on": "O", "ωB97M-V_charge_e": 0.374, "B3LYP-D4_bond_length_Å": 0.967}, "ωB97M-V_levels_eV": {"highest filled": -9.742, "lowest empty": 0.902}, "ωB97M-V_dipole_D": 4.45, "ωB97M-V_SMD_solvation_energy_kJ_per_mol": -929.7, "CCSD_T1_diagnostic": 0.016, "B3LYP-D4_zero_point_energy_kJ_per_mol": 187.4, "B3LYP-D4_symmetric_stretch_of_the_bonds_to_the_centre_cm⁻¹": 537, "symmetry_number": 24, "searched": {"relaxations by the learned potential": 528, "constitutions ranked by DFT": 17, "forms that DFT began to relax": 11}, "its_clusters_with_outer_waters": [{"hydrogen_bonds_given_to_the_outer_waters": 6, "hydrogen_bonds_taken_from_them": 11, "ωB97M-V_charge_on_them_e": -0.8, "B3LYP-D4_bonds_to_the_centre_Å": {"OH": [2.093, 2.116, 2.118, 2.132, 2.136, 2.139]}, "ωB97M-V_chemical_potential_less_that_with_no_outer_waters_kJ_per_mol": -43.4}, {"hydrogen_bonds_given_to_the_outer_waters": 4, "hydrogen_bonds_taken_from_them": 11, "ωB97M-V_charge_on_them_e": -0.84, "B3LYP-D4_bonds_to_the_centre_Å": {"OH": [2.063, 2.105, 2.118, 2.138, 2.14, 2.162]}, "ωB97M-V_chemical_potential_less_that_with_no_outer_waters_kJ_per_mol": -56.5}, {"hydrogen_bonds_given_to_the_outer_waters": 4, "hydrogen_bonds_taken_from_them": 11, "ωB97M-V_charge_on_them_e": -0.83, "B3LYP-D4_bonds_to_the_centre_Å": {"OH": [2.102, 2.112, 2.114, 2.127, 2.134, 2.139]}, "ωB97M-V_chemical_potential_less_that_with_no_outer_waters_kJ_per_mol": -53.1}]}, {"species": "H₄SiO₄", "spin": "singlet", "the_ligands'_movable_protons_are_on": {"O": 4}, "most_positive_proton": {"on": "O", "ωB97M-V_charge_e": 0.428, "B3LYP-D4_bond_length_Å": 0.969}, "ωB97M-V_most_negative_donor's_charge_e": -0.92, "ωB97M-V_levels_eV": {"highest filled": -11.719, "lowest empty": 0.585}, "ωB97M-V_dipole_D": 0.04, "ωB97M-V_SMD_solvation_energy_kJ_per_mol": -61.8, "CCSD_T1_diagnostic": 0.011, "B3LYP-D4_zero_point_energy_kJ_per_mol": 146.7, "symmetry_number": 2, "searched": {"relaxations by the learned potential": 176, "constitutions ranked by DFT": 1, "forms that DFT began to relax": 5}, "its_clusters_with_outer_waters": [{"hydrogen_bonds_given_to_the_outer_waters": 4, "hydrogen_bonds_taken_from_them": 5, "ωB97M-V_charge_on_them_e": 0.13, "ωB97M-V_chemical_potential_less_that_with_no_outer_waters_kJ_per_mol": 3.9}, {"hydrogen_bonds_given_to_the_outer_waters": 4, "hydrogen_bonds_taken_from_them": 5, "ωB97M-V_charge_on_them_e": 0.13, "ωB97M-V_chemical_potential_less_that_with_no_outer_waters_kJ_per_mol": 3.7}, {"hydrogen_bonds_given_to_the_outer_waters": 4, "hydrogen_bonds_taken_from_them": 5, "ωB97M-V_charge_on_them_e": 0.12, "ωB97M-V_chemical_potential_less_that_with_no_outer_waters_kJ_per_mol": 6.5}]}, {"species": "[Hf(H₃SiO₄)(OH)₅]²⁻", "spin": "singlet", "coordination_number": 6, "shape": "octahedral", "opposite_each_other": ["O of H₃SiO₄ and OH", "OH and OH", "OH and OH"], "bonds_to_the_centre": [{"donor": "O of H₃SiO₄", "B3LYP-D4_lengths_Å": [2.126], "ωB97M-V_bond_orders": [0.57]}, {"donor": "OH", "B3LYP-D4_lengths_Å": [2.09, 2.095, 2.096, 2.139, 2.155], "ωB97M-V_bond_orders": [0.68, 0.66, 0.67, 0.58, 0.54]}], "ωB97M-V_charges_e": {"Hf": 1.64, "H₃SiO₄": -0.83, "OH, on average": -0.56}, "the_ligands'_movable_protons_are_on": {"O": 3}, "most_positive_proton": {"on": "O", "ωB97M-V_charge_e": 0.415, "B3LYP-D4_bond_length_Å": 0.968}, "ωB97M-V_levels_eV": {"highest filled": -9.882, "lowest empty": 0.755}, "ωB97M-V_dipole_D": 6.65, "ωB97M-V_SMD_solvation_energy_kJ_per_mol": -838.8, "CCSD_T1_diagnostic": 0.0147, "B3LYP-D4_zero_point_energy_kJ_per_mol": 283.3, "symmetry_number": 4, "searched": {"relaxations by the learned potential": 880, "constitutions ranked by DFT": 86, "forms that DFT began to relax": 23}, "other_forms": [{"form": "[Hf(H₂SiO₄)(OH)₄]²⁻", "spin": "singlet", "shape": "octahedral", "donors": {"O of H₂SiO₄": 2, "OH": 4}, "the_ligands'_movable_protons_are_on": {"O": 2}, "free_energy_above_it_with_no_outer_waters_kJ_per_mol": {"ωB97M-V": 16.3, "PBE0-D3(BJ)": 16.4, "r²SCAN-D4": 20.0, "LC-ωPBE-D3(BJ)": 13.0}}], "B3LYP-D4_harmonic_wavenumbers_cm⁻¹": "40 70 78 108 121 130 136 144 172 176 180 188 204 215 224 230 252 255 266 315 321 387 392 403 405 418 438 458 473 496 503 532 537 557 774 789 800 826 866 902 962 1182 1215 3084 3149 3819 3827 3832 3833 3836 3840", "B3LYP-D4_atoms_Å": "Hf 0.000 0.000 0.000; O -1.463 -1.035 1.143; Si -3.046 -0.760 1.153; O -3.945 -1.781 2.090; O -3.320 0.780 1.690; O -3.659 -0.995 -0.361; O 0.991 1.268 -1.342; O 1.459 0.153 1.497; O 0.970 -1.769 -0.545; O -1.408 -0.263 -1.588; O -0.990 1.716 0.850; H 1.716 -2.094 -0.024; H -2.517 1.329 1.440; H -1.341 0.277 -2.387; H 1.779 1.722 -1.010; H -0.831 2.571 0.428; H 1.393 0.900 2.108; H -3.880 -1.670 3.049; H -2.942 -0.747 -1.014", "its_clusters_with_outer_waters": [{"hydrogen_bonds_given_to_the_outer_waters": 5, "hydrogen_bonds_taken_from_them": 10, "ωB97M-V_charge_on_them_e": -0.57, "B3LYP-D4_bonds_to_the_centre_Å": {"O of H₃SiO₄": [2.125], "OH": [2.081, 2.113, 2.12, 2.12, 2.154]}, "ωB97M-V_chemical_potential_less_that_with_no_outer_waters_kJ_per_mol": -36.0}], "the_first_cluster's_B3LYP-D4_atoms_Å": "Hf 0.000 0.000 0.000; O -1.220 -1.015 1.413; Si -2.836 -0.979 1.452; O -3.529 -1.795 2.683; O -3.328 0.591 1.603; O -3.391 -1.620 0.024; O 0.905 1.235 -1.455; O 1.489 0.481 1.431; O 1.190 -1.698 -0.442; O -1.406 -0.596 -1.413; O -1.145 1.705 0.648; H 1.991 -1.811 0.090; H -2.586 1.186 1.266; H -1.504 -0.257 -2.324; H 1.770 1.581 -1.166; H -1.218 2.395 -0.034; H 1.198 1.146 2.082; H -3.284 -2.755 2.763; H -2.775 -1.301 -0.701; O -2.678 -4.350 -0.059; H -2.995 -3.420 -0.101; H -1.703 -4.277 -0.172; O 0.094 -4.116 -0.150; H 0.653 -4.754 -0.616; H 0.498 -3.217 -0.327; O 2.440 -1.744 2.683; H 2.115 -0.912 2.249; H 1.650 -2.324 2.682; O -0.007 2.544 2.920; H 0.387 3.415 2.768; H -0.472 2.318 2.065; O 3.403 1.779 0.053; H 4.050 1.123 -0.246; H 2.756 1.265 0.613; O -1.562 0.294 -4.144; H -0.570 0.294 -4.164; H -1.814 1.224 -4.241; O -0.830 3.236 -1.941; H -0.156 2.510 -1.823; H -1.532 2.828 -2.470; O -2.620 -4.357 2.726; H -1.682 -4.077 2.822; H -2.706 -4.500 1.753; O -5.543 1.367 0.143; H -4.754 1.077 0.659; H -5.496 0.853 -0.677; O 1.152 0.211 -3.921; H 1.328 -0.737 -3.721; H 1.107 0.626 -3.014; O -0.036 -3.218 2.513; H 0.134 -3.726 1.693; H -0.461 -2.391 2.167; O 1.609 -2.392 -3.011; H 0.882 -2.992 -3.230; H 1.460 -2.149 -2.056"}], "notes_on_the_results": {"doubts": ["[Hf(OH)₆]²⁻: In a cluster with outer waters: It has an imaginary wavenumber of 114i cm⁻¹, which was counted as real, so it may not be a minimum."]}, "run_times": ["a search by a learned potential (OrbMol-v2, with a cheap continuum), with single points by B3LYP-D4 in C-PCM water in PySCF, 3 runs (3 to 13 atoms): 18 to 132 s each on 8 vCPUs (AMD EPYC).", "relaxation of the likeliest forms by B3LYP-D4 in C-PCM water, in PySCF, 7 runs (13 to 22 atoms): 139 to 737 s each on 8 vCPUs (AMD EPYC, Intel Xeon).", "a search by a learned potential (OrbMol-v2, with a cheap continuum), with single points and forces by B3LYP-D4 in C-PCM water in PySCF (19 atoms): 246 s on 8 vCPUs (AMD EPYC).", "a search by a learned potential (OrbMol-v2, with a cheap continuum and a closed-shell stand-in for the centre), with single points by B3LYP-D4 in C-PCM water in PySCF (13 atoms): 66 s on 8 vCPUs (Intel Xeon).", "a search by a learned potential (OrbMol-v2, with a cheap continuum and a closed-shell stand-in for the centre), with single points and forces by B3LYP-D4 in C-PCM water in PySCF (19 atoms): 197 s on 8 vCPUs (AMD EPYC).", "relaxation of the likeliest forms by B3LYP-D4 in C-PCM water, in PySCF, 2 runs (3 to 9 atoms): 17 to 154 s each on 4 vCPUs (AMD EPYC).", "vibrations by B3LYP-D4 in C-PCM water, in PySCF, 2 runs (3 to 9 atoms): 5 to 172 s each on 4 vCPUs (AMD EPYC).", "def2-TZVPD single points in PySCF, in four functionals in SMD water, and in ωB97M-V also in C-PCM and a vacuum, 12 runs (3 to 19 atoms): 11 to 575 s each on 4 vCPUs (AMD EPYC, Intel Xeon).", "vibrations by B3LYP-D4 in C-PCM water, in PySCF, 3 runs (13 to 19 atoms): 157 to 517 s each on 16 vCPUs (AMD EPYC, Intel Xeon).", "a search for forms with more bound waters by a learned potential (OrbMol-v2, with a cheap continuum), with single points by B3LYP-D4 in C-PCM water in PySCF, 2 runs (19 to 25 atoms): 61 to 94 s each on 8 vCPUs (AMD EPYC, Intel Xeon).", "a search of outer waters by a learned potential (OrbMol-v2, with a cheap continuum), 7 runs (45 to 55 atoms): 453 to 1,495 s each on 32 vCPUs (AMD EPYC, Intel Xeon).", "relaxation with outer waters by B3LYP-D4 in C-PCM water, in PySCF, 11 runs (45 to 55 atoms): 342 to 1,556 s each on 16 vCPUs (AMD EPYC, Intel Xeon).", "a search of outer waters by a learned potential (OrbMol-v2, with a cheap continuum), with a closed-shell stand-in for the centre, 4 runs (49 to 55 atoms): 694 to 1,255 s each on 32 vCPUs (AMD EPYC, Intel Xeon).", "vibrations with outer waters by B3LYP-D4 in C-PCM water, in PySCF, 12 runs (45 to 55 atoms): 1,106 to 2,211 s each on 32 vCPUs (AMD EPYC, Intel Xeon).", "def2-TZVPD single points in PySCF, in three functionals in SMD water, 6 runs (45 to 49 atoms): 561 to 951 s each on 16 vCPUs (AMD EPYC, Intel Xeon).", "a search by a learned potential (OrbMol-v2, with a cheap continuum), with single points and forces by B3LYP-D4 in C-PCM water in PySCF, 2 runs (22 to 25 atoms): 309 to 676 s each on 16 vCPUs (AMD EPYC, Intel Xeon).", "a search by a learned potential (OrbMol-v2, with a cheap continuum and a closed-shell stand-in for the centre), with single points and forces by B3LYP-D4 in C-PCM water in PySCF, 2 runs (22 to 25 atoms): 355 to 442 s each on 16 vCPUs (AMD EPYC).", "def2-TZVPD single points in PySCF, in three functionals in SMD water (55 atoms): 814 s on 32 vCPUs (AMD EPYC)."]}